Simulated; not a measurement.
{"material": "amorphous SiO₂/largely crystalline HfO₂ with an oxide layer of 75% Ti and 25% Bi", "family": "dipole layers between amorphous silica and largely crystalline hafnia", "design": {"dopant": "Ti", "codopant": "Bi", "share": 25}, "added_cations_1e14_per_cm2": {"Bi": 1.81, "Ti": 5.44}, "method": "Learned potentials made this structure. NEP89 quenched the two films, and PET-MAD relaxed them, and then, with every mass set to 25 u, melted the middle of the stack at 5000 K, held it at 3200 K for 4.5 ps, cooled it to 1400 K in 9 ps and then to 100 K, and relaxed it. r²SCAN at 500 eV (PAW, Γ point, dipole correction) then relaxed it for up to 12 steps, towards 0.12 eV/Å. Atoms tagged 0 stayed where the potentials put them, and those tagged 2 moved as one body. The undoped stacks' and crystalline oxides' values were calculated beforehand in the DFT code, with the same PAW files. A threshold shift is the vacuum step of a blank, which is the same stack with a layer of HfO₂, less this stack's.", "check_against_measurements": "This method missed its check: for six elements, differences between mean shifts were 0.32 V off, where 0.25 was allowed and predicting no change gives 0.44. That supports a large change's direction, and not its size. The other quantities are unchecked. No measured shift was compared for Bi. Measured with Ti alone, in other stacks: about +0.25 V for 1 nm of its oxide (Maeng et al., Applied Physics Letters 96, 082905, 2010).", "limits": "There is no silicon channel, gate metal or fixed charge, and the layer was put at the interface by hand. The potentials have no explicit long-range electrostatics. PET-MAD's energies favour large dipoles more than r²SCAN's do, so it probably exaggerates differences between layers. The slab's free faces can set its gap. The melt's height is fixed by an assumed volume for each oxide, which the added thickness mostly repeats.", "note": "This is one small glass. Its step scatters from glass to glass by 0.6 to 1.2 V, depending on the layer, so only the mean of many is a prediction. A state's shares are as the DFT code divides it among the atoms, and another division would give other shares.", "zero_of_the_shifts": "The blank only adds HfO₂ to HfO₂, which should shift nothing, yet its vacuum step lies 0.26 ± 0.05 V from that of the stack with no layer, for an unknown cause. So the zero of these shifts is unsure by about that much, and those from the blank were mostly more negative than the measured ones.", "threshold_shift_of_all_cells_V": {"mean": -0.28, "standard_error": 0.057, "cells": 126, "mean_from_the_stack_with_no_layer": -0.018}, "r2SCAN": {"vacuum_step_hafnia_less_silica_eV": -1.296, "slab_gap_eV": 3.419, "highest_filled_state_shares": {"Si": 0.0, "O": 0.81, "Hf": 0.02, "Bi": 0.11, "Ti": 0.06}, "lowest_empty_state_shares": {"Si": 0.0, "O": 0.23, "Hf": 0.04, "Bi": 0.01, "Ti": 0.73}, "threshold_shift_V": -0.636, "largest_force_left_eV_per_angstrom": 0.078, "dopants": {"Bi": {"effective_coordination_number": 4.14, "oxygen_bond_angstrom": 2.229, "share_of_its_oxygens_on_Si": 0.0, "share_of_its_oxygens_on_Hf": 0.44}, "Ti": {"effective_coordination_number": 3.92, "oxygen_bond_angstrom": 1.844, "share_of_its_oxygens_on_Si": 0.1, "share_of_its_oxygens_on_Hf": 0.52}}, "Si_O_Si_bridges": 47, "oxygens_on_one_Si": 2, "O_O_bonds": 0}, "structure_from_the_learned_potentials": {"cell_angstrom": [10.5, 10.5, 29.0], "elements": "Si O O O O Si Si O O O Si O Si O O Si Si O Si Si O O O O O O O Si O O Si O O O O O O O Si O Si Si O O Si O Si O O O O Si O O O O Si O O O Si O O Si O O Si O O Si Si Si O Hf Hf O O O O O O O O Hf O Hf O O O O O Hf O Hf O Hf O O O O O Hf Hf O O Hf Hf O O O O O Hf Hf O O O O Hf Hf O O O O Hf Hf O O O O Hf Hf O O Hf Hf O Hf Hf O O O Hf O Bi O O O O O O Ti Bi Ti O Ti O Ti O Ti O Ti O O O O O", "tags": "00000101101101110010101010110010110000110110010101101101111000011010010022122212111111222121212112212111221211122211112212211211122222211221221111111111111111111111111", "positions_angstrom": [[2.89, 8.423, 5.716], [7.888, 6.806, 6.064], [8.286, 2.009, 7.043], [9.665, 8.575, 5.568], [4.387, 8.602, 5.141], [9.296, 1.952, 12.404], [6.776, 9.222, 8.598], [4.162, 3.351, 9.728], [0.521, 4.895, 12.92], [8.072, 8.752, 7.734], [10.435, 8.616, 11.072], [10.286, 7.487, 9.87], [1.938, 3.24, 6.783], [7.371, 10.461, 9.488], [8.617, 6.072, 12.777], [9.275, 6.207, 9.697], [1.843, 8.073, 8.257], [3.144, 2.26, 6.304], [8.0, 7.281, 11.899], [1.388, 6.0, 6.258], [6.237, 2.074, 10.447], [4.971, 0.527, 5.551], [1.23, 8.282, 12.001], [1.742, 9.541, 5.359], [9.822, 5.007, 10.628], [8.966, 5.626, 8.253], [7.895, 6.719, 10.374], [9.555, 4.851, 12.226], [0.643, 9.047, 7.716], [0.4, 2.81, 6.479], [0.484, 1.068, 10.0], [2.182, 4.626, 6.02], [4.019, 8.33, 11.712], [8.774, 3.489, 12.565], [7.006, 9.18, 5.306], [5.868, 2.868, 5.995], [1.496, 6.551, 7.79], [10.315, 5.756, 5.96], [2.58, 7.679, 11.321], [5.939, 8.355, 9.726], [8.16, 8.385, 6.14], [6.914, 0.688, 10.884], [8.074, 0.981, 11.953], [10.125, 0.452, 6.088], [8.85, 5.644, 6.629], [2.071, 1.468, 9.934], [0.329, 9.528, 6.178], [2.403, 8.047, 9.754], [4.987, 1.571, 8.055], [10.317, 1.982, 11.143], [2.662, 6.149, 11.792], [9.874, 1.693, 7.06], [0.204, 10.04, 10.41], [5.818, 10.218, 11.586], [2.157, 7.042, 5.281], [6.504, 7.774, 12.275], [5.536, 8.662, 11.271], [2.009, 3.796, 11.063], [9.053, 8.533, 11.925], [5.635, 9.435, 7.471], [4.702, 1.822, 6.462], [6.578, 3.609, 8.357], [3.113, 8.473, 7.333], [2.065, 4.742, 12.364], [9.998, 1.546, 13.788], [1.97, 3.516, 8.368], [2.575, 3.028, 9.786], [10.328, 1.296, 8.545], [8.047, 4.34, 6.165], [5.502, 2.67, 9.152], [7.188, 3.207, 6.887], [5.518, 9.542, 5.858], [3.478, 2.103, 22.031], [10.478, 0.633, 23.425], [1.936, 7.587, 18.532], [6.974, 2.103, 22.036], [5.223, 4.59, 23.801], [5.229, 7.032, 23.852], [5.268, 8.726, 20.228], [5.23, 9.84, 23.798], [3.666, 3.508, 18.284], [8.762, 5.948, 20.066], [8.687, 8.721, 20.174], [3.41, 10.243, 19.674], [5.221, 0.786, 19.992], [10.45, 4.678, 19.671], [10.475, 4.631, 21.844], [10.472, 7.354, 22.039], [10.483, 9.882, 21.84], [8.51, 8.157, 16.563], [1.731, 9.837, 23.795], [5.204, 7.391, 18.538], [3.475, 4.632, 21.846], [3.393, 4.871, 19.742], [10.476, 2.106, 22.038], [6.994, 4.778, 19.792], [1.774, 8.809, 20.156], [3.476, 7.352, 22.042], [8.724, 4.59, 23.8], [1.542, 5.996, 19.772], [6.98, 7.35, 22.033], [1.942, 2.37, 17.901], [8.648, 7.349, 18.594], [3.468, 6.273, 18.222], [1.73, 1.779, 23.848], [3.479, 0.633, 23.423], [5.239, 2.195, 18.535], [8.722, 7.035, 23.859], [6.927, 8.707, 18.345], [7.847, 5.118, 15.632], [8.633, 3.418, 20.072], [3.482, 9.877, 21.841], [6.976, 5.884, 23.428], [8.724, 3.22, 22.326], [5.327, 3.419, 20.2], [1.69, 8.39, 16.644], [3.643, 1.039, 17.995], [0.016, 3.096, 18.333], [6.975, 0.635, 23.427], [8.726, 8.47, 22.324], [6.879, 0.842, 17.956], [1.724, 4.587, 23.8], [8.73, 9.843, 23.792], [3.623, 8.794, 18.315], [8.68, 2.101, 18.303], [1.726, 8.468, 22.324], [10.448, 8.341, 18.332], [1.548, 0.731, 19.36], [5.526, 6.821, 16.501], [5.224, 1.784, 23.854], [5.225, 3.222, 22.326], [5.229, 8.468, 22.325], [1.72, 7.029, 23.854], [6.977, 9.88, 21.843], [10.471, 5.883, 23.43], [6.928, 10.117, 19.811], [1.781, 3.504, 20.136], [1.727, 3.221, 22.324], [3.473, 5.882, 23.431], [9.995, 5.763, 17.835], [8.724, 1.783, 23.853], [6.977, 4.628, 21.845], [10.353, 10.09, 19.557], [5.223, 5.953, 19.986], [10.03, 4.742, 15.895], [3.306, 9.526, 14.692], [6.85, 3.544, 18.026], [10.468, 6.744, 15.146], [7.003, 6.104, 18.23], [0.268, 9.659, 15.035], [8.24, 0.099, 15.346], [9.791, 0.993, 15.556], [4.724, 7.857, 14.729], [1.978, 9.958, 15.724], [5.0, 4.181, 15.81], [7.286, 9.743, 16.62], [2.936, 4.145, 13.565], [6.414, 5.102, 16.57], [5.777, 9.425, 15.895], [3.261, 4.634, 15.342], [3.173, 6.38, 15.19], [10.307, 8.174, 16.075], [1.404, 1.168, 16.292], [1.917, 3.917, 16.419], [9.036, 2.465, 16.298], [9.695, 0.368, 17.712], [8.682, 0.767, 19.948]]}, "structure_after_r2SCAN": {"cell_angstrom": [10.5, 10.5, 29.0], "elements": "Si O O O O Si Si O O O Si O Si O O Si Si O Si Si O O O O O O O Si O O Si O O O O O O O Si O Si Si O O Si O Si O O O O Si O O O O Si O O O Si O O Si O O Si O O Si Si Si O Hf Hf O O O O O O O O Hf O Hf O O O O O Hf O Hf O Hf O O O O O Hf Hf O O Hf Hf O O O O O Hf Hf O O O O Hf Hf O O O O Hf Hf O O O O Hf Hf O O Hf Hf O Hf Hf O O O Hf O Bi O O O O O O Ti Bi Ti O Ti O Ti O Ti O Ti O O O O O", "tags": "00000101101101110010101010110010110000110110010101101101111000011010010022122212111111222121212112212111221211122211112212211211122222211221221111111111111111111111111", "positions_angstrom": [[2.89, 8.423, 5.716], [7.888, 6.806, 6.064], [8.286, 2.009, 7.043], [9.665, 8.575, 5.568], [4.387, 8.602, 5.141], [9.277, 1.92, 12.411], [6.776, 9.222, 8.598], [4.154, 3.34, 9.735], [0.484, 4.94, 12.872], [8.072, 8.752, 7.734], [10.441, 8.595, 11.076], [10.306, 7.44, 9.9], [1.938, 3.24, 6.783], [7.363, 10.46, 9.488], [8.564, 6.05, 12.76], [9.259, 6.195, 9.701], [1.843, 8.073, 8.257], [3.144, 2.26, 6.304], [7.986, 7.286, 11.892], [1.388, 6.0, 6.258], [6.236, 2.079, 10.445], [4.971, 0.527, 5.551], [1.238, 8.276, 12.006], [1.742, 9.541, 5.359], [9.732, 4.95, 10.609], [8.966, 5.626, 8.253], [7.889, 6.748, 10.36], [9.51, 4.834, 12.211], [0.643, 9.047, 7.716], [0.4, 2.81, 6.479], [0.478, 1.045, 9.999], [2.182, 4.626, 6.02], [4.016, 8.318, 11.706], [8.773, 3.461, 12.594], [7.006, 9.18, 5.306], [5.868, 2.868, 5.995], [1.496, 6.551, 7.79], [10.315, 5.756, 5.96], [2.579, 7.669, 11.314], [5.931, 8.357, 9.72], [8.16, 8.385, 6.14], [6.897, 0.686, 10.881], [8.051, 0.964, 11.954], [10.125, 0.452, 6.088], [8.85, 5.644, 6.629], [2.063, 1.457, 9.933], [0.329, 9.528, 6.178], [2.404, 8.043, 9.751], [4.987, 1.571, 8.055], [10.304, 1.938, 11.157], [2.666, 6.136, 11.776], [9.874, 1.693, 7.06], [0.211, 10.008, 10.387], [5.788, 10.224, 11.569], [2.157, 7.042, 5.281], [6.498, 7.788, 12.272], [5.529, 8.663, 11.264], [1.97, 3.802, 11.032], [9.058, 8.52, 11.926], [5.635, 9.435, 7.471], [4.702, 1.822, 6.462], [6.578, 3.609, 8.357], [3.113, 8.473, 7.333], [2.023, 4.742, 12.334], [9.95, 1.492, 13.798], [1.97, 3.516, 8.368], [2.566, 3.015, 9.781], [10.328, 1.296, 8.545], [8.047, 4.34, 6.165], [5.498, 2.672, 9.152], [7.188, 3.207, 6.887], [5.518, 9.542, 5.858], [3.276, 1.986, 21.986], [10.275, 0.515, 23.379], [1.75, 7.496, 18.468], [6.771, 1.985, 21.99], [5.021, 4.473, 23.755], [5.026, 6.914, 23.806], [5.078, 8.616, 20.184], [5.027, 9.722, 23.752], [3.468, 3.415, 18.235], [8.554, 5.842, 20.031], [8.487, 8.605, 20.12], [3.218, 10.134, 19.638], [5.032, 0.674, 19.942], [10.241, 4.56, 19.631], [10.272, 4.513, 21.798], [10.27, 7.237, 21.993], [10.281, 9.764, 21.794], [8.325, 8.077, 16.519], [1.528, 9.719, 23.75], [5.005, 7.29, 18.502], [3.273, 4.514, 21.8], [3.183, 4.77, 19.698], [10.274, 1.988, 21.992], [6.79, 4.672, 19.749], [1.577, 8.686, 20.107], [3.274, 7.234, 21.996], [8.522, 4.473, 23.754], [1.318, 5.881, 19.678], [6.778, 7.232, 21.987], [1.749, 2.268, 17.88], [8.441, 7.234, 18.545], [3.274, 6.182, 18.195], [1.528, 1.661, 23.802], [3.276, 0.515, 23.377], [5.041, 2.094, 18.496], [8.52, 6.917, 23.813], [6.731, 8.614, 18.285], [7.63, 5.027, 15.573], [8.418, 3.299, 20.024], [3.28, 9.759, 21.795], [6.774, 5.767, 23.382], [8.522, 3.103, 22.281], [5.129, 3.301, 20.156], [1.502, 8.403, 16.62], [3.442, 0.941, 17.971], [-0.171, 2.945, 18.341], [6.773, 0.517, 23.381], [8.523, 8.353, 22.278], [6.696, 0.744, 17.908], [1.521, 4.469, 23.754], [8.528, 9.726, 23.746], [3.44, 8.7, 18.275], [8.483, 1.997, 18.274], [1.523, 8.35, 22.278], [10.25, 8.198, 18.281], [1.349, 0.609, 19.329], [5.329, 6.748, 16.47], [5.022, 1.666, 23.808], [5.023, 3.105, 22.28], [5.027, 8.351, 22.279], [1.518, 6.912, 23.808], [6.774, 9.763, 21.797], [10.269, 5.765, 23.384], [6.737, 10.007, 19.764], [1.592, 3.396, 20.097], [1.524, 3.103, 22.278], [3.271, 5.765, 23.386], [9.727, 5.576, 17.789], [8.522, 1.666, 23.808], [6.775, 4.51, 21.799], [10.158, 9.965, 19.511], [5.026, 5.836, 19.939], [9.831, 4.652, 15.838], [3.159, 9.433, 14.621], [6.646, 3.449, 17.978], [10.335, 6.687, 15.188], [6.799, 6.006, 18.191], [0.117, 9.592, 14.933], [8.101, 0.025, 15.308], [9.641, 0.925, 15.547], [4.531, 7.732, 14.686], [1.813, 9.901, 15.622], [4.787, 4.122, 15.79], [7.114, 9.656, 16.56], [2.848, 4.106, 13.547], [6.218, 5.011, 16.539], [5.64, 9.324, 15.776], [3.052, 4.567, 15.344], [2.943, 6.317, 15.219], [10.119, 8.157, 16.031], [1.215, 1.083, 16.263], [1.681, 3.838, 16.388], [8.873, 2.402, 16.278], [9.508, 0.248, 17.659], [8.498, 0.653, 19.902]]}, "run_times": ["melt and quench of 2 cells with the learned potential PET-MAD, 64 runs (167 atoms): 2,158 to 6,281 s each on 4 vCPUs (AMD EPYC, Intel Xeon).", "r²SCAN relaxation, 128 runs (167 atoms): 103 to 1,185 s each on 16 vCPUs (AMD EPYC, Intel Xeon).", "HSE06 single point, 4 runs (167 atoms): 488 to 725 s each on 16 vCPUs (AMD EPYC, Intel Xeon)."]}